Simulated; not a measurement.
{"formula": "Co3Ni12Cu", "space_group": "P4/mmm", "property": "magnetic ground state among collinear orders", "method": {"name": "r²SCAN", "program": "dft", "known_error": "On metals of V to Ni other than oxides and halides in our tests, it told rightly whether a magnet has a net moment or is an antiferromagnet in 82 of 96, made strong magnets' net moments 14% too large on average, and gave moments to 13 of 22 that have no magnetic order. Its competing phases and elements may have used any of our builds. Put on one zero, their energies agreed within 0.13 meV per atom in nine of ten, but about one magnetic run in fifty ended in another state."}, "notes": ["The moments are spins alone, and a site's is that within a sphere whose radius is about 0.4 of its atom's shortest bond.", "A label such as Co1 counts that element's sites, in the structure's order.", "Moments that are too large can reverse the polarisation's sign, as they do in iron.", "r²SCAN puts the magnetic metals Cr, Fe and Co too low in energy beside many of their compounds, so one that has been made can seem unstable, most of all where that element is among its competing phases.", "In our tests r²SCAN made most magnetic metals' net moments too large, a few by over half. A weak moment can be several times too large, and even a large one may not be real."], "caution": "Some of these results are doubtful; see the notes after them.", "values": {"magnetic_order": "ferromagnetic", "kind_of_order_is_decided_in_this_method": true, "net_moment_μB_per_formula_unit": 14.29, "magnetisation_T": 0.98, "site_moments_μB": {"Co1": 2.04, "Co2": 2.02, "Ni1": 0.87, "Ni2": 0.68, "Ni3": 0.84, "Ni4": 0.81, "Ni5": 0.73}, "spin_polarisation_at_fermi_level_percent": -68, "list_of_orders": [{"order": "parallel spins", "energy_meV_per_magnetic_atom": 0}, {"order": "spins opposed in none of the Co1–Ni1 pairs at 2.46 Å, none of the Ni3–Ni4 pairs at 2.46 Å, none of the Co1–Ni4 pairs at 2.47 Å and all of the Ni5–Ni5 pairs at 3.56 Å", "energy_meV_per_magnetic_atom": 13.1}, {"order": "spins opposed in all of the Co1–Ni1 pairs at 2.46 Å, none of the Ni3–Ni4 pairs at 2.46 Å, all of the Co1–Ni4 pairs at 2.47 Å and none of the Ni5–Ni5 pairs at 3.56 Å", "energy_meV_per_magnetic_atom": 38}]}, "structure": {"cell": {"a": 3.474, "c": 14.092}, "sites": [["Co", "1a", 0, 0, 0], ["Co", "2g", 0, 0, 0.2527], ["Ni", "1c", 0.5, 0.5, 0], ["Ni", "1d", 0.5, 0.5, 0.5], ["Ni", "2h", 0.5, 0.5, 0.2489], ["Ni", "4i", 0, 0.5, 0.125], ["Ni", "4i", 0, 0.5, 0.3736], ["Cu", "1b", 0, 0, 0.5]], "relaxed_in": "r²SCAN", "starting_structure": "a calculated one from the Alexandria database"}, "ground_state": {"method": "r²SCAN", "program": "dft", "energy_above_hull_meV_per_atom": 26}, "notes_on_the_results": {"notes": ["By their coarse meshes of k-points, the list's energies can be several meV off.", "The polarisation is averaged over about 0.1 eV, and is negative since it favours the minority spin.", "This is the lowest state found from 51 collinear starts. The list's distances and energies, per Co or Ni atom, are from rougher runs with fewer k-points, on the structure relaxed from parallel spins. With the two compared states relaxed and with the full k-points, the best other state lies 11.7 meV per Co or Ni atom higher. The list leaves out further states, from +43 up."]}}